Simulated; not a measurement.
{"series": "Si in place of In at the dislocations of InP", "what_changes": "the dislocation", "about": "These values are gathered from the members' own records, and the series may have further members that aren't given here. A pair of members is compared in the methods that have both. The methods disagree on it if two put it in opposite orders, each by more than any stated margin, and it's otherwise too close to tell if one is within that margin. Signs are counted likewise. A percentage is null where the mean size is within the margin. Agreement between methods doesn't show that they're right.", "quantities": [{"quantity": "the binding energy at the best place found, with the Fermi level at mid-gap unless a note says otherwise, in eV (positive for attraction)", "methods_and_checks": ["Plane-wave PAW DFT, on periodic arrays of dislocations 1 to 4 nm apart. r²SCAN relaxed the structures, and the other methods are single points. This kind of calculation missed its small check against measurements. In Si, r²SCAN binds neutral O 44% and neutral B 90% more strongly than measured, and neutral Au 53% more weakly, though measurements average over sites. A weaker check of sites, mostly against images of nitride alloys, passed with 9 of 10: in eight cases in GaN, AlN and diamond (four from one experiment) r²SCAN puts the solute on the observed side of the core, as its size alone would, and in GaN it picks the dislocation that gathers more Al, but not the one that gathers more Mg. Binding energies in other hosts, and the charge levels, are unchecked."], "members": [{"member": "30° Shockley partial (In core)", "note": "Its charge is +1 at the core and +1 in the perfect crystal. Its Fermi level is 65% of the way up the gap. Its record lists doubts.", "r²SCAN": 0.71, "HSE06": 0.74, "dielectric-dependent r²SCAN hybrid": 0.74}, {"member": "30° Shockley partial (P core)", "note": "Its charge is +1 at the core and +1 in the perfect crystal. Its record lists doubts."}, {"member": "90° Shockley partial (In core; double period)", "note": "Its charge is +1 at the core and +1 in the perfect crystal. Its Fermi level is 64% of the way up the gap. Its record lists doubts.", "r²SCAN": 0.67, "HSE06": 0.72, "dielectric-dependent r²SCAN hybrid": 0.71}, {"member": "90° Shockley partial (P core; double period)", "note": "Its charge is +1 at the core and +1 in the perfect crystal. Its record lists doubts.", "r²SCAN": 0.27, "HSE06": 0.27, "dielectric-dependent r²SCAN hybrid": 0.27}, {"member": "perfect 60° dislocation (In core)", "note": "Its charge is +1 at the core and +1 in the perfect crystal. Its record lists doubts.", "r²SCAN": 0.62, "HSE06": 0.65, "dielectric-dependent r²SCAN hybrid": 0.64}, {"member": "perfect 60° dislocation (P core)", "note": "Its charge is +1 at the core and +1 in the perfect crystal. Its Fermi level is 63% of the way up the gap. Its record lists doubts.", "r²SCAN": 0.8, "HSE06": 0.86}, {"member": "Lomer edge dislocation (In core)", "note": "Its charge is +1 at the core and +1 in the perfect crystal. Its record lists doubts.", "r²SCAN": 1.44, "HSE06": 1.5, "dielectric-dependent r²SCAN hybrid": 1.49}, {"member": "Lomer edge dislocation (P core)", "note": "Its charge is +1 at the core and +1 in the perfect crystal. Its record lists doubts."}, {"member": "perfect screw dislocation (glide set)", "note": "Its charge is +1 at the core and +1 in the perfect crystal.", "r²SCAN": 0.21, "dielectric-dependent r²SCAN hybrid": 0.22}]}]}